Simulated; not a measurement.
{"film": "amorphous In–Sn oxide (In:Sn = 1:1)", "defect": "one added H", "series": "Added H atoms in amorphous In–Sn oxide (In:Sn = 1:1), from site to site", "method": "Plane-wave PAW DFT in our DFT code, at the one k-point (¼, ¼, ¼) and at the film's own fixed lattice. r²SCAN found the structures, with the middle of a smooth cutoff at 330 eV in the searches and then at 540 eV. HSE06, DD-PBE0 and HISS are single points at those structures, at 510 eV. DD-PBE0 has 1/ε∞ = 0.252 of exact exchange, by the film's calculated ε∞, and HISS is a double range-separated hybrid. An even number of electrons was relaxed without spin, and then tested for a lower magnetic state in r²SCAN, but in the hybrids only at saddles with a narrow gap. \"HSE06, relaxed\" is no single point, but has each structure converged again in HSE06. At each charge DFT relaxed starting structures about the site, and for a full shell that stayed there a learned potential proposed more. The lowest form at the site was taken, which needn't be the lowest in the cell. Where hops were searched, it then settled, step by step, into any lower minimum that it reaches with its electrons kept, either over less than 0.2 eV or, if that minimum is no hop away, by a way no higher than its lowest hop. Values are for the settled form unless they say otherwise. H was searched throughout one sphere, of radius 3.5 Å about an O, so its forms lie at different places. At +1 it's a hydroxyl. At −1 it was searched as H⁻ on metal, and separately as a hydroxyl beside two electrons that metals trap within 4.2 Å of the H, and a level takes the lower of those in each method unless it says otherwise. That second search mostly began by drawing two metals together as the O between them made way, or by making room for a lone pair on any Sn, Sb or Ge. It had no learned potential, hops or settling, so how fast its form arises is unknown, and charge 0 wasn't started from it. A hop moves an O or H by over 1.5 Å to another site, or changes what an H is bonded to. It keeps any trapped electrons at every minimum and saddle on its way, and in r²SCAN has a barrier back of at least 0.15 eV. Its barrier is r²SCAN's highest saddle over the start, with no zero-point energy or correction for images. Where it has several, those within 0.1 eV of that one were tested too, and some lower ones, as where its prefactor is large. Its rate adds the waiting time over any of them that lengthens the wait by a quarter or more in some method. An untested one may still be the slowest. A rate is along that one way, and counts no time in any minimum but the start. A hop's end may fall further. A single hop may be undone, so these aren't the activation energies of diffusion. Climbing-image nudged elastic bands (NEBs) ran towards the likeliest neighbouring minima. A saddle was sought at each hump, and any that converged was relaxed down both sides, until saddles, or NEBs with no hump, joined the two ends, or a few rounds had run. The lowest hops found are given, with each sort of end in turn. Rates are from harmonic transition-state theory with quantum modes and no thermal expansion, times Skodje and Truhlar's tunnelling factor for a parabolic barrier. A prefactor is one saddle's rate divided by exp(−barrier/kT), so it includes the zero-point energy, which the barrier leaves out. Every method's rate has r²SCAN's prefactor, in which any other mode within 15 cm⁻¹ of zero counts as 15. The modes are the whole cell's, at the lower cutoff. Structures and charges are r²SCAN's. A metal counts as bonded to O and to H within 2.65 and 2.45 Å for In and 2.6 and 2.35 Å for Sn. A bond to O is broken or made if it passes that by 0.15 Å on both sides. Coordinates are in Å from the O, the vacant site, the H or the middle of two H.", "film's_making": "The film is modelled by 6 cubic and periodic cells of 154 atoms, with no surface and no hydrogen of their own. They're fully oxidised (In at +3, Sn at +4), so no cation dopes them, and they have no carriers. A learned potential cooled each from a melt, at 30 K/ps from 1,900 to 700 K, at no pressure. Its cations began mixed at random, and cells so small can't show whether they would separate. 1 more of this film's cells was dropped for beginning to crystallise. r²SCAN relaxed the cells to zero pressure, though a cube keeps a shear stress, mostly of 1 to 2 GPa, and aged them: it put a vacancy (neutral, and +2) or a proton at each O, or a hydride beside each metal atom, relaxed, undid that and relaxed again, and kept forms that were over 0.04 eV lower with no O–O or metal–metal bond. A wider search can still find lower ones. A sputtered or ALD film isn't made so, and its structure may differ.", "known_errors": "A random sample of defects was repeated, across some tens of amorphous oxides of In or Sn with various other cations. At the same structures, 55 r²SCAN barriers differed in VASP by 0.04 eV (root mean square; 5% of their mean). Against the RPA at the same structures, 227 barriers differed by 14% of their mean in r²SCAN, 8% in HSE06, 7% in DD-PBE0 and 18% in HISS (root mean squares). On average r²SCAN's were 7% lower, and HISS's 7% higher. The following tests are of the same methods in amorphous In–Ga–Zn oxides, and not in this film. At 34 sites r²SCAN's search was repeated with twice the effort and another seed. Of their 50 lowest barriers, 37 stayed within 0.05 eV. The rest moved by a median of 24%, and three several-fold, mostly as the defect began in another form. At the full cutoff and with opposite finite differences, 12 hops' r²SCAN prefactors moved by 0.08 of a decade (root mean square; 20%), but the harmonic approximation itself wasn't tested. Converged again in cells eight times as large, in r²SCAN at the lower cutoff, 61 barriers moved by 0.10 eV (root mean square; 12% of their mean), and most where the defect rearranges the film widely. Nine more had saddles whose filled level lay over r²SCAN's conduction edge or within 0.3 eV of it, and at least four of those ionised. Even with their electrons kept at the defect, the nine fell by 25% on average (17% in HSE06 at those structures), and two by over 75%. ", "lab_check": "Nothing that this method gives for defects in this film has been checked against measurements. Against six measured amorphous oxides with Sn or Mg, HSE06's gaps were on average 31% too narrow, and HISS's and DD-PBE0's 12 and 15% off (root mean squares). What follows is of the same method in oxides of In, Ga and Zn alone. We found no measurement of single hops in a film, or of H⁻'s, so only H⁺'s long-range diffusion was tested. For H⁺ in crystalline In₂O₃, HSE06's diffusivity at 450 °C was 6 times the measured one, within our bar of 30 times, but its activation energy was 44% (0.21 eV) too high, which misses our bar of 25%. In amorphous InGaZnO₄, HSE06's diffusivity (a geometric mean of eight cells) was off from four measured ones by a factor of 12 (from the logarithms' root mean square), within the bar of 30, being about 12 times too low at 100 °C and 19 times too high at 400. Its activation energy was 54% (0.44 eV) over the slope through those four, which misses the bar of 25%, and the other methods' were 46 to 68% over. The search was widened after the first comparison, in which HSE06 had a factor of 14 and 61%. The four are from one study, by way of a later paper's figure, of films rich in H whose ratio we took to be 1:1:1, and don't lie on one line: deuterium's slope up to 200 °C is 0.89 eV, and H's from 300 °C is 1.29. In crystalline ZnO, where we set no bar as measured slopes disagree, HSE06's diffusivity at 300 °C was about 85 times two measured ones, which traps may lower. Models of films' anneals and transistors' drift that were built on like calculations have missed their tests against measurements.", "cell": {"atoms": "In28 Sn28 O98", "side_Å": 12.58, "film's_density_g/cm³": 6.7}, "site": "cell 4, site 80, an O that was chosen at random, apart from its cell's others", "charges": [{"charge": "+1", "start": {"hydrogen_is": "a hydroxyl", "hydrogen": [{"nearest_O_Å": 0.988, "next_O_Å": 1.83, "between_those_O_Å": 2.79, "nearest_O's_metals": "Sn at 2.21 Å (6 O), In at 2.28 Å (6 O), In at 2.29 Å (6 O)", "Bader_charge_e": 0.61}]}, "search": "19 relaxations at neighbouring places, 33 NEBs and 30 saddles", "hops": [{"hop": "the proton moves to another O", "saddles_on_the_way": 2, "at_the_highest": "a rearrangement on the way", "H_moves_Å": [3.52], "film's_change": {"furthest_move": "O by 0.62 Å", "move_over_0.5_Å": "1 O", "bonds_broken": "3 In–O", "bonds_made": "2 In–O and 2 Sn–O"}, "saddle": {"its_unstable_mode_moves_most": "H", "hydrogen": [{"nearest_O_Å": 0.972, "next_O_Å": 2.11, "between_those_O_Å": 2.7, "nearest_O's_metals": "Sn at 2.14 Å (6 O), In at 2.18 Å (6 O)", "Bader_charge_e": 0.55}], "atoms_within_3.5_Å_of_the_moving_H_xyz": "H 0.00 0.00 0.00; O 0.71 0.65 -0.12; O -1.54 -0.04 -1.44; O 0.66 -2.08 0.06; Sn 0.14 0.72 -2.18; In 2.05 -0.77 0.86; In -1.71 0.16 1.83; O 0.12 -0.62 2.49; O -2.27 -1.54 0.80; O 1.11 -1.07 -2.47; O -2.43 1.80 0.61; O -0.88 2.51 -1.71; Sn -0.85 -3.04 0.99", "imaginary_wavenumber_cm⁻¹": 76}, "end": {"hydrogen_is": "a hydroxyl", "hydrogen": [{"nearest_O_Å": 0.997, "next_O_Å": 1.6, "between_those_O_Å": 2.56, "nearest_O's_metals": "Sn at 2.15 Å (6 O), In at 2.16 Å (6 O), In at 2.27 Å (6 O)", "Bader_charge_e": 0.62}]}, "end_over_the_start_eV": {"r²SCAN": 0.26, "HSE06": 0.36, "DD-PBE0": 0.36, "HISS": 0.51, "HSE06, relaxed": 0.36}, "barrier_eV": {"r²SCAN": 0.97, "HSE06": 1.04, "DD-PBE0": 1.05, "HISS": 1.15}, "barrier's_range_across_methods": {"eV": 0.18, "percent_of_their_mean": 17}, "zero-point_change_eV": -0.04, "rates": {"100 °C": {"prefactor_THz": 51.0, "log10_of_the_rate_per_second": {"r²SCAN": 0.6, "HSE06": -0.4, "DD-PBE0": -0.4, "HISS": -1.8}, "range_in_decades": 2.4, "H's_rate_over_D's": 0.9}, "250 °C": {"prefactor_THz": 50.0, "log10_of_the_rate_per_second": {"r²SCAN": 4.3, "HSE06": 3.7, "DD-PBE0": 3.6, "HISS": 2.6}, "range_in_decades": 1.7, "H's_rate_over_D's": 1.0}, "400 °C": {"prefactor_THz": 51.0, "log10_of_the_rate_per_second": {"r²SCAN": 6.4, "HSE06": 5.9, "DD-PBE0": 5.9, "HISS": 5.1}, "range_in_decades": 1.3, "H's_rate_over_D's": 1.0}}, "notes": ["At the saddle, relaxing in HSE06 led to another structure, with a move of 0.5 Å, so that has no value."]}, {"hop": "the proton moves to another O", "saddles_on_the_way": 2, "at_the_highest": "H turns on its O", "H_moves_Å": [2.83], "film's_change": {"furthest_move": "O by 0.55 Å", "move_over_0.5_Å": "1 O", "bonds_broken": "1 In–O"}, "saddle": {"its_unstable_mode_moves_most": "H", "hydrogen": [{"nearest_O_Å": 0.983, "next_O_Å": 2.05, "between_those_O_Å": 2.96, "nearest_O's_metals": "Sn at 2.11 Å (5 O), Sn at 2.12 Å (6 O)", "Bader_charge_e": 0.59}], "atoms_within_3.5_Å_of_the_moving_H_xyz": "H 0.00 0.00 0.00; O 0.84 0.50 -0.11; O -1.74 -0.80 -0.73; O -1.33 0.98 1.64; Sn -0.03 2.25 0.68; Sn 1.24 0.00 -2.13; In -0.56 -2.41 0.14; O 0.91 -1.91 -1.52; O 0.47 -1.79 1.85; O -0.75 2.51 -1.11; In -1.15 -0.77 2.80; O -0.63 0.22 -3.20", "imaginary_wavenumber_cm⁻¹": 201}, "end": {"hydrogen_is": "a hydroxyl", "hydrogen": [{"nearest_O_Å": 1.033, "next_O_Å": 1.59, "between_those_O_Å": 2.62, "nearest_O's_metals": "Sn at 2.11 Å (5 O), Sn at 2.23 Å (6 O), In at 2.56 Å (6 O)", "Bader_charge_e": 0.62}]}, "end_over_the_start_eV": {"r²SCAN": 0.67, "HSE06": 0.72, "DD-PBE0": 0.72, "HISS": 0.84}, "barrier_eV": {"r²SCAN": 1.1, "HSE06": 1.11, "DD-PBE0": 1.12, "HISS": 1.19, "HSE06, relaxed": 1.1}, "barrier's_range_across_methods": {"eV": 0.09, "percent_of_their_mean": 8}, "zero-point_change_eV": -0.02, "other_saddles_that_slow_it": [{"over_r²SCAN's_highest_eV": {"r²SCAN": -0.03, "HSE06": -0.04, "DD-PBE0": -0.03, "HISS": -0.02}, "imaginary_wavenumber_cm⁻¹": 536, "zero-point_change_eV": -0.11, "prefactor_THz": {"100 °C": 120.0, "250 °C": 48.0, "400 °C": 30.0}}], "rates": {"100 °C": {"prefactor_THz": 12.0, "log10_of_the_rate_per_second": {"r²SCAN": -1.8, "HSE06": -1.9, "DD-PBE0": -2.0, "HISS": -3.0, "HSE06, relaxed": -1.8}, "range_in_decades": 1.2, "H's_rate_over_D's": 1.2}, "250 °C": {"prefactor_THz": 12.0, "log10_of_the_rate_per_second": {"r²SCAN": 2.4, "HSE06": 2.3, "DD-PBE0": 2.3, "HISS": 1.5, "HSE06, relaxed": 2.4}, "range_in_decades": 0.9, "H's_rate_over_D's": 1.2}, "400 °C": {"prefactor_THz": 12.0, "log10_of_the_rate_per_second": {"r²SCAN": 4.7, "HSE06": 4.7, "DD-PBE0": 4.6, "HISS": 4.1, "HSE06, relaxed": 4.8}, "range_in_decades": 0.7, "H's_rate_over_D's": 1.3}}, "notes": ["At the end, relaxing in HSE06 led to another structure, with a move of 0.7 Å, so that has no value.", "Its rates, and H's over D's (in r²SCAN), count the other saddle given too, while the barrier and the prefactor beside them are those of r²SCAN's highest alone. A height over it is from single points at both saddles, as the search left them, with spin tested only at a narrow gap. Relaxed HSE06 takes HSE06's."]}, {"hop": "the proton moves to another O", "saddles_on_the_way": 1, "H_moves_Å": [1.68], "film's_change": {"furthest_move": "O by 0.60 Å", "move_over_0.5_Å": "2 O", "bonds_broken": "1 In–O", "bonds_made": "1 In–O and 1 Sn–O"}, "saddle": {"its_unstable_mode_moves_most": "H", "hydrogen": [{"nearest_O_Å": 1.196, "next_O_Å": 1.29, "between_those_O_Å": 2.41, "nearest_O's_metals": "Sn at 2.04 Å (6 O), Sn at 2.28 Å (6 O), Sn at 2.39 Å (6 O)", "Bader_charge_e": 0.59}], "atoms_within_3.5_Å_of_the_moving_H_xyz": "H 0.00 0.00 0.00; O -0.60 0.59 -0.85; O 0.62 -1.04 0.45; Sn 0.25 -1.37 -1.65; Sn 0.04 2.48 -0.46; In -1.09 -1.53 1.73; O -1.53 -1.88 -0.93; O -2.38 0.00 1.05; O 1.93 -0.20 -1.97; O 1.90 2.04 0.17; Sn -2.83 -0.27 -0.86; O 1.25 0.60 2.90; O -0.69 2.82 1.44", "imaginary_wavenumber_cm⁻¹": 1059}, "end": {"hydrogen_is": "a hydroxyl", "hydrogen": [{"nearest_O_Å": 0.987, "next_O_Å": 1.86, "between_those_O_Å": 2.66, "nearest_O's_metals": "Sn at 2.08 Å (6 O), Sn at 2.35 Å (6 O), Sn at 2.43 Å (6 O)", "Bader_charge_e": 0.59}]}, "end_over_the_start_eV": {"r²SCAN": 1.18, "HSE06": 1.2, "DD-PBE0": 1.21, "HISS": 1.31}, "barrier_eV": {"r²SCAN": 1.34, "HSE06": 1.4, "DD-PBE0": 1.41, "HISS": 1.57}, "barrier's_range_across_methods": {"eV": 0.23, "percent_of_their_mean": 16}, "zero-point_change_eV": -0.14, "rates": {"100 °C": {"prefactor_THz": 880.0, "log10_of_the_rate_per_second": {"r²SCAN": -3.2, "HSE06": -4.0, "DD-PBE0": -4.1, "HISS": -6.3}, "range_in_decades": 3.1, "H's_rate_over_D's": 2.4}, "250 °C": {"prefactor_THz": 340.0, "log10_of_the_rate_per_second": {"r²SCAN": 1.6, "HSE06": 1.0, "DD-PBE0": 0.9, "HISS": -0.6}, "range_in_decades": 2.2, "H's_rate_over_D's": 2.1}, "400 °C": {"prefactor_THz": 210.0, "log10_of_the_rate_per_second": {"r²SCAN": 4.3, "HSE06": 3.8, "DD-PBE0": 3.7, "HISS": 2.5}, "range_in_decades": 1.7, "H's_rate_over_D's": 1.9}}, "notes": ["At the saddle, relaxing in HSE06 led to another structure, with a move of 0.6 Å, so that has no value.", "At the end, relaxing in HSE06 led to another structure, with a move of 0.6 Å, so that has no value."]}]}, {"charge": "−1", "start": {"hydrogen_is": "H on metal", "hydrogen": [{"nearest_O_Å": 2.271, "its_metals": "Sn at 1.85 Å (5 O), Sn at 2.11 Å (5 O), In at 2.26 Å (5 O)", "Bader_charge_e": -0.47}]}, "search": "40 relaxations at neighbouring places, 11 NEBs and 19 saddles", "ionising": "It can give electrons to the conduction band, as it becomes a hydroxyl. In r²SCAN the lowest such way found has its top 1.18 eV over the start. That is only an upper bound, and has no rate, since the band lies well over its true edge at this k-point.", "hops": "None with a converged saddle and its electrons trapped all the way was found within about 2.5 eV, which doesn't show that there is none."}], "note_on_the_runs": "A run of rough relaxations has up to four, with the time of all and the steps of the longest.", "run_times": ["rough r²SCAN relaxations of a search, in our DFT code, 16 runs (155 atoms): 262 to 1,098 s each on 4 vCPUs (AMD EPYC, AMD EPYC 9755, Intel Xeon).", "rough r²SCAN bands, with their saddles and descents, in our DFT code, 44 runs (155 atoms): 200 to 4,427 s each on 4 vCPUs (AMD EPYC, AMD EPYC 9755, Intel Xeon).", "r²SCAN saddle search and single point, in our DFT code, 4 runs (155 atoms): 421 to 888 s each on 8 vCPUs (Intel Xeon).", "single points in HSE06, DD-PBE0, HISS, with the search for lower states, in our DFT code, 6 runs (155 atoms): 36 to 62 s each on one H100.", "HSE06 saddle search and single point, in our DFT code, 3 runs (155 atoms): 37 to 51 s each on one H100.", "r²SCAN relaxation and single point, in our DFT code, 3 runs (155 atoms): 239 to 431 s each on 8 vCPUs (AMD EPYC, Intel Xeon).", "HSE06 relaxation and single point, in our DFT code, 3 runs (155 atoms): 26 to 29 s each on one H100.", "the whole cell's rough r²SCAN force constants, by finite differences, in our DFT code, 5 runs (155 atoms): 171 to 201 s each on one H100.", "single points in r²SCAN, HSE06, DD-PBE0, HISS, with the search for lower states, in our DFT code, 2 runs (155 atoms): 46 to 60 s each on one H100."]}